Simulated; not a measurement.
{"formula": "YB6", "space_group": "Pm-3m", "property": "the elastic constants, and the bulk, shear and Young's moduli", "method": {"name": "small strains, starting from the crystal as relaxed in BEEF-vdW", "program": "VASP 6.6.1", "run_in": "BEEF-vdW", "as_run": ["VASP strained the relaxed crystal, in BEEF-vdW."], "in_general": "The cell is strained slightly along each independent direction, its atoms are relaxed, and the elastic constants are read from the stresses, in the ground state's own method and magnetic order. The moduli are Hill's means for a dense polycrystal at 0 K. They say how a perfect crystal gives at first, and nothing of when it yields or breaks. Our DFT code, VASP or ABINIT gives the forces and stresses, and our own scripts fit the constants to them. Outside our DFT code they also relax the atoms, and they correct VASP's stress for its cutoff."}, "notes": ["VASP strained the relaxed crystal, in BEEF-vdW."], "caution": "Some of these results are doubtful; see the notes after them.", "values": {"bulk_modulus_in_GPa": 172, "shear_modulus_in_GPa": 75, "Young's_modulus_in_GPa": 197}, "structure": {"cell": {"a": 4.097}, "sites": [["Y", "1a", 0, 0, 0], ["B", "6f", 0.1986, 0.5, 0.5]], "relaxed_in": "BEEF-vdW", "starting_structure": "a calculated one from the Materials Project"}, "notes_on_the_results": {"notes": ["Elastic constants in GPa (atoms relaxed under strains of about 2%): C₁₁ = 455, C₁₂ = 31.3, C₄₄ = 31.1.", "A polycrystal, by Hill's mean: bulk modulus 172 GPa, shear modulus 75.3 GPa, Young's modulus 197 GPa, Poisson's ratio 0.31. The crystal is so anisotropic that the mean is only a rough guide, since Reuss's and Voigt's bounds put the shear modulus between 47.2 and 103 GPa."]}, "run_times": {"this_calculation": ["The learned potential PET-OMat, finite-difference Hessian to precondition DFT's relaxation, 2 runs (7 atoms): 5 s each on 4 vCPUs (AMD EPYC).", "VASP, BEEF-vdW relaxation in a fixed cell for the elastic constants, 2 runs (7 atoms, 17×17×17 k-mesh, 3 steps): 4.2 to 6.7 min each on 16 vCPUs.", "Together these used 2.9 vCPU-hours."]}}